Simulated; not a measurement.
{"film": "amorphous In–Si oxide (In:Si = 5:1)", "defect": "one added H", "series": "Added H atoms in amorphous In–Si oxide (In:Si = 5:1), from site to site", "method": "Plane-wave PAW DFT in our DFT code, at the one k-point (¼, ¼, ¼) and at the film's own fixed lattice. r²SCAN found the structures, with the middle of a smooth cutoff at 330 eV in the searches and then at 540 eV. HSE06, DD-PBE0 and HISS are single points at those structures, at 510 eV. DD-PBE0 has 1/ε∞ = 0.274 of exact exchange, by the film's calculated ε∞, and HISS is a double range-separated hybrid. An even number of electrons was relaxed without spin, and then tested for a lower magnetic state in r²SCAN, but in the hybrids only at saddles with a narrow gap. \"HSE06, relaxed\" is no single point, but has each structure converged again in HSE06. At each charge DFT relaxed starting structures about the site, and for a full shell that stayed there a learned potential proposed more. The lowest form at the site was taken, which needn't be the lowest in the cell. Where hops were searched, it then settled, step by step, into any lower minimum that it reaches with its electrons kept, either over less than 0.2 eV or, if that minimum is no hop away, by a way no higher than its lowest hop. Values are for the settled form unless they say otherwise. H was searched throughout one sphere, of radius 3.5 Å about an O, so its forms lie at different places. At +1 it's a hydroxyl. At −1 it was searched as H⁻ on metal, and separately as a hydroxyl beside two electrons that metals trap within 4.2 Å of the H, and a level takes the lower of those in each method unless it says otherwise. That second search mostly began by drawing two metals together as the O between them made way, or by making room for a lone pair on any Sn, Sb or Ge. It had no learned potential, hops or settling, so how fast its form arises is unknown, and charge 0 wasn't started from it. A hop moves an O or H by over 1.5 Å to another site, or changes what an H is bonded to. It keeps any trapped electrons at every minimum and saddle on its way, and in r²SCAN has a barrier back of at least 0.15 eV. Its barrier is r²SCAN's highest saddle over the start, with no zero-point energy or correction for images. Where it has several, those within 0.1 eV of that one were tested too, and some lower ones, as where its prefactor is large. Its rate adds the waiting time over any of them that lengthens the wait by a quarter or more in some method. An untested one may still be the slowest. A rate is along that one way, and counts no time in any minimum but the start. A hop's end may fall further. A single hop may be undone, so these aren't the activation energies of diffusion. Climbing-image nudged elastic bands (NEBs) ran towards the likeliest neighbouring minima. A saddle was sought at each hump, and any that converged was relaxed down both sides, until saddles, or NEBs with no hump, joined the two ends, or a few rounds had run. The lowest hops found are given, with each sort of end in turn. Rates are from harmonic transition-state theory with quantum modes and no thermal expansion, times Skodje and Truhlar's tunnelling factor for a parabolic barrier. A prefactor is one saddle's rate divided by exp(−barrier/kT), so it includes the zero-point energy, which the barrier leaves out. Every method's rate has r²SCAN's prefactor, in which any other mode within 15 cm⁻¹ of zero counts as 15. The modes are the whole cell's, at the lower cutoff. Structures and charges are r²SCAN's. A metal counts as bonded to O and to H within 2.65 and 2.45 Å for In and 2.15 and 1.95 Å for Si. A bond to O is broken or made if it passes that by 0.15 Å on both sides. Coordinates are in Å from the O, the vacant site, the H or the middle of two H.", "film's_making": "The film is modelled by 6 cubic and periodic cells of 155 atoms, with no surface and no hydrogen of their own. They're fully oxidised (In at +3, Si at +4), so no cation dopes them, and they have no carriers. A learned potential cooled each from a melt, at 30 K/ps from 1,900 to 700 K, at no pressure. Its cations began mixed at random, and cells so small can't show whether they would separate. r²SCAN relaxed the cells to zero pressure, though a cube keeps a shear stress, mostly of 1 to 2 GPa, and aged them: it put a vacancy (neutral, and +2) or a proton at each O, or a hydride beside each metal atom, relaxed, undid that and relaxed again, and kept forms that were over 0.04 eV lower with no O–O or metal–metal bond. A wider search can still find lower ones. A sputtered or ALD film isn't made so, and its structure may differ.", "known_errors": "A random sample of defects was repeated, across some tens of amorphous oxides of In or Sn with various other cations. At the same structures, 55 r²SCAN barriers differed in VASP by 0.04 eV (root mean square; 5% of their mean). Against the RPA at the same structures, 227 barriers differed by 14% of their mean in r²SCAN, 8% in HSE06, 7% in DD-PBE0 and 18% in HISS (root mean squares). On average r²SCAN's were 7% lower, and HISS's 7% higher. The following tests are of the same methods in amorphous In–Ga–Zn oxides, and not in this film. At 34 sites r²SCAN's search was repeated with twice the effort and another seed. Of their 50 lowest barriers, 37 stayed within 0.05 eV. The rest moved by a median of 24%, and three several-fold, mostly as the defect began in another form. At the full cutoff and with opposite finite differences, 12 hops' r²SCAN prefactors moved by 0.08 of a decade (root mean square; 20%), but the harmonic approximation itself wasn't tested. Converged again in cells eight times as large, in r²SCAN at the lower cutoff, 61 barriers moved by 0.10 eV (root mean square; 12% of their mean), and most where the defect rearranges the film widely. Nine more had saddles whose filled level lay over r²SCAN's conduction edge or within 0.3 eV of it, and at least four of those ionised. Even with their electrons kept at the defect, the nine fell by 25% on average (17% in HSE06 at those structures), and two by over 75%. ", "lab_check": "Nothing that this method gives for defects in this film has been checked against measurements. Against six measured amorphous oxides with Sn or Mg, HSE06's gaps were on average 31% too narrow, and HISS's and DD-PBE0's 12 and 15% off (root mean squares). What follows is of the same method in oxides of In, Ga and Zn alone. We found no measurement of single hops in a film, or of H⁻'s, so only H⁺'s long-range diffusion was tested. For H⁺ in crystalline In₂O₃, HSE06's diffusivity at 450 °C was 6 times the measured one, within our bar of 30 times, but its activation energy was 44% (0.21 eV) too high, which misses our bar of 25%. In amorphous InGaZnO₄, HSE06's diffusivity (a geometric mean of eight cells) was off from four measured ones by a factor of 12 (from the logarithms' root mean square), within the bar of 30, being about 12 times too low at 100 °C and 19 times too high at 400. Its activation energy was 54% (0.44 eV) over the slope through those four, which misses the bar of 25%, and the other methods' were 46 to 68% over. The search was widened after the first comparison, in which HSE06 had a factor of 14 and 61%. The four are from one study, by way of a later paper's figure, of films rich in H whose ratio we took to be 1:1:1, and don't lie on one line: deuterium's slope up to 200 °C is 0.89 eV, and H's from 300 °C is 1.29. In crystalline ZnO, where we set no bar as measured slopes disagree, HSE06's diffusivity at 300 °C was about 85 times two measured ones, which traps may lower. Models of films' anneals and transistors' drift that were built on like calculations have missed their tests against measurements.", "cell": {"atoms": "In50 Si10 O95", "side_Å": 12.83, "film's_density_g/cm³": 6.14}, "site": "cell 3, site 83, an O that was chosen at random, apart from its cell's others", "charges": [{"charge": "+1", "start": {"hydrogen_is": "a hydroxyl", "hydrogen": [{"nearest_O_Å": 1.015, "next_O_Å": 1.55, "between_those_O_Å": 2.56, "nearest_O's_metals": "In at 2.14 Å (6 O), In at 2.14 Å (6 O), In at 2.32 Å (6 O)", "Bader_charge_e": 0.63}]}, "search": "14 relaxations at neighbouring places, 24 NEBs and 30 saddles", "hops": [{"hop": "the proton moves to another O", "saddles_on_the_way": 2, "H_moves_Å": [3.09], "film's_change": {"furthest_move": "O by 0.62 Å", "move_over_0.5_Å": "2 O and 1 In", "bonds_broken": "1 In–O", "bonds_made": "2 In–O"}, "saddle": {"its_unstable_mode_moves_most": "H", "hydrogen": [{"nearest_O_Å": 0.981, "next_O_Å": 2.05, "between_those_O_Å": 2.75, "nearest_O's_metals": "In at 2.18 Å (6 O), In at 2.18 Å (5 O), In at 2.40 Å (6 O)", "Bader_charge_e": 0.61}], "atoms_within_3.5_Å_of_the_moving_H_xyz": "H 0.00 0.00 0.00; O 0.10 0.38 -0.90; O 0.18 0.99 1.78; O 0.37 -2.17 0.29; In 1.14 1.93 0.24; In -0.23 -1.63 -1.64; O 2.82 -0.51 -0.22; In 0.78 1.31 -3.01; O -2.24 -1.52 -2.14; In -0.94 -2.92 1.67", "imaginary_wavenumber_cm⁻¹": 248}, "end": {"hydrogen_is": "a hydroxyl", "hydrogen": [{"nearest_O_Å": 0.972, "next_O_Å": 2.08, "between_those_O_Å": 2.63, "nearest_O's_metals": "In at 2.16 Å (6 O), In at 2.16 Å (6 O), In at 2.26 Å (6 O)", "Bader_charge_e": 0.62}]}, "end_over_the_start_eV": {"r²SCAN": 0.23, "HSE06": 0.26, "DD-PBE0": 0.27, "HISS": 0.31, "HSE06, relaxed": 0.29}, "barrier_eV": {"r²SCAN": 0.87, "HSE06": 0.88, "DD-PBE0": 0.88, "HISS": 0.89, "HSE06, relaxed": 0.9}, "barrier's_range_across_methods": {"eV": 0.04, "percent_of_their_mean": 4}, "zero-point_change_eV": -0.03, "rates": {"100 °C": {"prefactor_THz": 12.0, "log10_of_the_rate_per_second": {"r²SCAN": 1.4, "HSE06": 1.2, "DD-PBE0": 1.2, "HISS": 1.0, "HSE06, relaxed": 0.9}, "range_in_decades": 0.5, "H's_rate_over_D's": 1.2}, "250 °C": {"prefactor_THz": 13.0, "log10_of_the_rate_per_second": {"r²SCAN": 4.7, "HSE06": 4.6, "DD-PBE0": 4.6, "HISS": 4.5, "HSE06, relaxed": 4.4}, "range_in_decades": 0.3, "H's_rate_over_D's": 1.2}, "400 °C": {"prefactor_THz": 14.0, "log10_of_the_rate_per_second": {"r²SCAN": 6.6, "HSE06": 6.5, "DD-PBE0": 6.5, "HISS": 6.5, "HSE06, relaxed": 6.4}, "range_in_decades": 0.3, "H's_rate_over_D's": 1.2}}}, {"hop": "the proton moves to another O", "saddles_on_the_way": 2, "H_moves_Å": [2.21], "film's_change": {"furthest_move": "O by 0.59 Å", "move_over_0.5_Å": "1 O", "bonds_broken": "1 In–O", "bonds_made": "1 In–O"}, "saddle": {"its_unstable_mode_moves_most": "H", "hydrogen": [{"nearest_O_Å": 1.2, "next_O_Å": 1.29, "between_those_O_Å": 2.39, "nearest_O's_metals": "In at 2.10 Å (5 O), In at 2.15 Å (6 O), In at 2.32 Å (6 O)", "Bader_charge_e": 0.62}], "atoms_within_3.5_Å_of_the_moving_H_xyz": "H 0.00 0.00 0.00; O -0.77 -0.89 -0.21; O 1.21 0.44 -0.11; In 1.41 -1.59 -0.58; O -0.92 1.52 -1.81; In -1.52 -0.38 -2.16; O -1.17 2.14 1.24; In -0.24 2.86 -0.43; In -2.17 -1.79 1.08; O 0.81 -1.11 -2.72; In 2.85 1.70 0.29; O 2.64 -1.94 1.14; O -1.65 -0.87 2.95", "imaginary_wavenumber_cm⁻¹": 1171}, "end": {"hydrogen_is": "a hydroxyl", "hydrogen": [{"nearest_O_Å": 0.987, "next_O_Å": 2.05, "between_those_O_Å": 3.02, "nearest_O's_metals": "In at 2.14 Å (5 O), In at 2.27 Å (6 O), In at 2.35 Å (6 O)", "Bader_charge_e": 0.63}]}, "end_over_the_start_eV": {"r²SCAN": 0.41, "HSE06": 0.42, "DD-PBE0": 0.42, "HISS": 0.44, "HSE06, relaxed": 0.44}, "barrier_eV": {"r²SCAN": 1.03, "HSE06": 1.04, "DD-PBE0": 1.05, "HISS": 1.1, "HSE06, relaxed": 1.06}, "barrier's_range_across_methods": {"eV": 0.07, "percent_of_their_mean": 7}, "zero-point_change_eV": -0.12, "rates": {"100 °C": {"prefactor_THz": 1300.0, "log10_of_the_rate_per_second": {"r²SCAN": 1.2, "HSE06": 1.0, "DD-PBE0": 0.9, "HISS": 0.2, "HSE06, relaxed": 0.8}, "range_in_decades": 0.9, "H's_rate_over_D's": 5.4}, "250 °C": {"prefactor_THz": 320.0, "log10_of_the_rate_per_second": {"r²SCAN": 4.6, "HSE06": 4.5, "DD-PBE0": 4.4, "HISS": 3.9, "HSE06, relaxed": 4.3}, "range_in_decades": 0.7, "H's_rate_over_D's": 2.9}, "400 °C": {"prefactor_THz": 180.0, "log10_of_the_rate_per_second": {"r²SCAN": 6.5, "HSE06": 6.4, "DD-PBE0": 6.4, "HISS": 6.0, "HSE06, relaxed": 6.3}, "range_in_decades": 0.5, "H's_rate_over_D's": 2.3}}}, {"hop": "the proton moves to another O", "saddles_on_the_way": 2, "H_moves_Å": [3.02], "film's_change": {"furthest_move": "O by 0.56 Å", "move_over_0.5_Å": "1 O", "bonds_broken": "1 In–O", "bonds_made": "1 In–O"}, "saddle": {"its_unstable_mode_moves_most": "H", "hydrogen": [{"nearest_O_Å": 1.163, "next_O_Å": 1.32, "between_those_O_Å": 2.4, "nearest_O's_metals": "In at 2.08 Å (5 O), In at 2.14 Å (5 O), In at 2.30 Å (6 O)", "Bader_charge_e": 0.6}], "atoms_within_3.5_Å_of_the_moving_H_xyz": "H 0.00 0.00 0.00; O 0.60 0.34 0.93; O -0.05 -0.28 -1.29; In 1.72 0.81 -1.02; In 1.30 -1.50 1.59; O 0.35 2.45 -0.86; In -1.47 1.71 -1.58; O -2.57 1.12 0.04; O -1.58 0.16 2.32; In -0.16 -2.38 -1.64; O 1.23 -2.80 -0.03; In 0.77 2.16 2.04; O 3.03 -0.56 0.13; Si -2.25 1.45 1.55; O -1.20 2.74 1.68; O -0.42 -2.33 2.48; O -2.25 -2.16 -1.47; Si -1.77 -1.42 2.65", "imaginary_wavenumber_cm⁻¹": 969}, "end": {"hydrogen_is": "a hydroxyl", "hydrogen": [{"nearest_O_Å": 0.975, "next_O_Å": 2.1, "between_those_O_Å": 2.56, "nearest_O's_metals": "In at 2.14 Å (5 O), In at 2.22 Å (5 O), In at 2.26 Å (6 O)", "Bader_charge_e": 0.6}]}, "end_over_the_start_eV": {"r²SCAN": 0.56, "HSE06": 0.54, "DD-PBE0": 0.53, "HISS": 0.5, "HSE06, relaxed": 0.56}, "barrier_eV": {"r²SCAN": 1.1, "HSE06": 1.08, "DD-PBE0": 1.09, "HISS": 1.13, "HSE06, relaxed": 1.1}, "barrier's_range_across_methods": {"eV": 0.05, "percent_of_their_mean": 4}, "zero-point_change_eV": -0.1, "rates": {"100 °C": {"prefactor_THz": 410.0, "log10_of_the_rate_per_second": {"r²SCAN": -0.2, "HSE06": 0.0, "DD-PBE0": -0.2, "HISS": -0.6, "HSE06, relaxed": -0.2}, "range_in_decades": 0.6, "H's_rate_over_D's": 3.8}, "250 °C": {"prefactor_THz": 150.0, "log10_of_the_rate_per_second": {"r²SCAN": 3.6, "HSE06": 3.7, "DD-PBE0": 3.6, "HISS": 3.3, "HSE06, relaxed": 3.6}, "range_in_decades": 0.4, "H's_rate_over_D's": 2.5}, "400 °C": {"prefactor_THz": 91.0, "log10_of_the_rate_per_second": {"r²SCAN": 5.7, "HSE06": 5.8, "DD-PBE0": 5.8, "HISS": 5.5, "HSE06, relaxed": 5.7}, "range_in_decades": 0.3, "H's_rate_over_D's": 2.0}}}]}, {"charge": "−1", "start": {"hydrogen_is": "a hydroxyl", "hydrogen": [{"nearest_O_Å": 0.985, "next_O_Å": 2.88, "between_those_O_Å": 3.2, "nearest_O's_metals": "In at 2.09 Å (6 O), In at 2.15 Å (5 O)", "Bader_charge_e": 0.5}], "trapped_electrons": {"of_the_highest_filled_level": "In with 4 O has 20% (and gains 0.75 e)"}}, "search": "64 relaxations at neighbouring places, 27 NEBs and 38 saddles", "ionising": "It can give electrons to the conduction band. In r²SCAN the lowest such way found has its top 0.15 eV over the start. That is only an upper bound, and has no rate, since the band lies well over its true edge at this k-point. That way is lower than any hop that was found at this charge, so in r²SCAN it would probably ionise first.", "hops": [{"hop": "from a hydroxyl to H on metal", "saddles_on_the_way": 2, "H_moves_Å": [1.39], "film's_change": {"furthest_move": "O by 0.34 Å"}, "saddle": {"its_unstable_mode_moves_most": "H", "hydrogen": [{"nearest_O_Å": 1.735, "its_metals": "In at 1.75 Å (4 O)", "Bader_charge_e": -0.15}], "atoms_within_3.5_Å_of_the_moving_H_xyz": "H 0.00 0.00 0.00; O -0.95 -1.45 -0.02; In 1.62 0.66 0.03; O -1.12 2.46 -0.31; O 2.21 -1.45 0.94; In 0.47 -2.73 0.79; In -0.25 1.84 -2.21; In -2.58 -1.12 1.15; In -0.10 1.67 2.59; O 1.17 2.62 1.19; O 0.17 0.02 -3.14; O -1.20 -0.10 2.90; In -0.35 -1.90 -2.49; O 1.87 1.89 -1.74; O 0.90 -3.04 -1.31; O -3.34 0.77 0.25; Si -2.59 2.22 0.41", "imaginary_wavenumber_cm⁻¹": 204}, "end": {"hydrogen_is": "H on metal", "hydrogen": [{"nearest_O_Å": 2.34, "its_metals": "In at 1.76 Å (4 O), In at 1.96 Å (5 O)", "Bader_charge_e": -0.37}]}, "end_over_the_start_eV": {"r²SCAN": 0.75, "HSE06": 0.76, "DD-PBE0": 0.7, "HISS": 0.52, "HSE06, relaxed": 0.78}, "barrier_eV": {"r²SCAN": 0.95, "HSE06": 0.99, "DD-PBE0": 0.95, "HISS": 0.86, "HSE06, relaxed": 1.01}, "barrier's_range_across_methods": {"eV": 0.15, "percent_of_their_mean": 16}, "zero-point_change_eV": -0.14, "other_saddles_that_slow_it": [{"over_r²SCAN's_highest_eV": {"r²SCAN": -0.01, "HSE06": -0.02, "DD-PBE0": -0.03, "HISS": -0.06}, "imaginary_wavenumber_cm⁻¹": 144, "zero-point_change_eV": -0.12, "prefactor_THz": {"100 °C": 64.0, "250 °C": 24.0, "400 °C": 14.0}}], "rates": {"100 °C": {"prefactor_THz": 190.0, "log10_of_the_rate_per_second": {"DD-PBE0": 1.1, "HISS": 2.5, "HSE06, relaxed": 0.2}, "range_in_decades": 2.3, "H's_rate_over_D's": 3.1}, "250 °C": {"prefactor_THz": 62.0, "log10_of_the_rate_per_second": {"DD-PBE0": 4.3, "HISS": 5.3, "HSE06, relaxed": 3.7}, "range_in_decades": 1.6, "H's_rate_over_D's": 2.2}, "400 °C": {"prefactor_THz": 34.0, "log10_of_the_rate_per_second": {"DD-PBE0": 6.0, "HISS": 6.8, "HSE06, relaxed": 5.6}, "range_in_decades": 1.3, "H's_rate_over_D's": 1.8}}, "notes": ["Its rates, and H's over D's (in r²SCAN), count the other saddle given too, while the barrier and the prefactor beside them are those of r²SCAN's highest alone. A height over it is from single points at both saddles, as the search left them, with spin tested only at a narrow gap. Relaxed HSE06 takes HSE06's."]}, {"hop": "from a hydroxyl to H on metal", "saddles_on_the_way": 3, "H_moves_Å": [5.44], "film's_change": {"furthest_move": "O by 0.82 Å", "move_over_0.5_Å": "4 O and 1 In", "bonds_broken": "2 In–O", "bonds_made": "2 In–O"}, "saddle": {"its_unstable_mode_moves_most": "H", "hydrogen": [{"nearest_O_Å": 2.136, "its_metals": "In at 1.86 Å (4 O), In at 1.96 Å (4 O), In at 2.42 Å (6 O)", "Bader_charge_e": -0.39}], "atoms_within_3.5_Å_of_the_moving_H_xyz": "H 0.00 0.00 0.00; In -1.33 1.29 0.14; In 1.62 0.51 0.98; O 1.93 -0.65 -0.66; O -1.60 0.05 -1.58; O -0.12 1.30 1.91; In 0.77 0.34 -2.27; O -1.13 -2.32 0.21; O 0.65 2.34 -1.61; In -1.50 -2.15 -1.85; O -3.02 0.45 1.09; O 0.33 -1.67 -2.93; In -2.43 -1.82 1.70", "imaginary_wavenumber_cm⁻¹": 186}, "end": {"hydrogen_is": "H on metal", "hydrogen": [{"nearest_O_Å": 2.622, "its_metals": "In at 1.97 Å (4 O), In at 2.07 Å (5 O)", "Bader_charge_e": -0.46}]}, "end_over_the_start_eV": {"r²SCAN": 0.75, "HSE06": 0.84, "DD-PBE0": 0.79, "HISS": 0.63, "HSE06, relaxed": 0.85}, "barrier_eV": {"r²SCAN": 2.36, "HSE06": 2.43, "DD-PBE0": 2.39, "HISS": 2.33, "HSE06, relaxed": 2.43}, "barrier's_range_across_methods": {"eV": 0.11, "percent_of_their_mean": 4}, "zero-point_change_eV": -0.09, "rates": {"100 °C": {"prefactor_THz": 44.0, "log10_of_the_rate_per_second": {"DD-PBE0": -18.6, "HISS": -17.8, "HSE06, relaxed": -19.2}, "range_in_decades": 1.4, "H's_rate_over_D's": 2.5}, "250 °C": {"prefactor_THz": 20.0, "log10_of_the_rate_per_second": {"DD-PBE0": -9.7, "HISS": -9.1, "HSE06, relaxed": -10.2}, "range_in_decades": 1.0, "H's_rate_over_D's": 1.9}, "400 °C": {"prefactor_THz": 13.0, "log10_of_the_rate_per_second": {"DD-PBE0": -4.8, "HISS": -4.3, "HSE06, relaxed": -5.1}, "range_in_decades": 0.8, "H's_rate_over_D's": 1.7}}, "notes": ["At the saddle, in r²SCAN, the highest filled level lies over the conduction edge or within 0.3 eV of it, so in a larger cell the band may take its electrons."]}], "notes": ["At the start, in r²SCAN and HSE06, the highest filled level lies over the conduction edge or within 0.3 eV of it, so in a larger cell the band may take its electrons."]}], "note_on_the_runs": "A run of rough relaxations has up to four, with the time of all and the steps of the longest.", "run_times": ["rough r²SCAN relaxations of a search, in our DFT code, 22 runs (156 atoms): 190 to 1,597 s each on 4 vCPUs (AMD EPYC, Intel Xeon).", "rough r²SCAN bands, with their saddles and descents, in our DFT code, 51 runs (156 atoms): 270 to 8,540 s each on 4 vCPUs (AMD EPYC, Intel Xeon).", "r²SCAN saddle search and single point, in our DFT code, 6 runs (156 atoms): 261 to 590 s each on 8 vCPUs (AMD EPYC, Intel Xeon).", "single points in HSE06, DD-PBE0, HISS, with the search for lower states, in our DFT code, 4 runs (156 atoms): 564 to 1,240 s each on 16 vCPUs (AMD EPYC, Intel Xeon).", "HSE06 saddle search and single point, in our DFT code, 3 runs (156 atoms): 741 to 1,187 s each on 16 vCPUs (AMD EPYC, Intel Xeon).", "r²SCAN relaxation and single point, in our DFT code, 5 runs (156 atoms): 208 to 317 s each on 8 vCPUs (AMD EPYC, Intel Xeon).", "single points in HSE06, DD-PBE0, HISS, with the search for lower states, in our DFT code, 6 runs (156 atoms): 37 to 88 s each on one H100.", "HSE06 relaxation and single point, in our DFT code, 3 runs (156 atoms): 20 to 27 s each on one H100.", "the whole cell's rough r²SCAN force constants, by finite differences, in our DFT code, 8 runs (156 atoms): 145 to 172 s each on one H100.", "HSE06 saddle search and single point, in our DFT code, 2 runs (156 atoms): 27 to 29 s each on one H100.", "HSE06 relaxation and single point, in our DFT code, 2 runs (156 atoms): 448 to 1,015 s each on 16 vCPUs (AMD EPYC, Intel Xeon).", "single points in r²SCAN, HSE06, DD-PBE0, HISS, with the search for lower states, in our DFT code, 2 runs (156 atoms): 53 to 58 s each on one H100."]}